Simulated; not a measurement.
{"formula": "Cs2PdBr4", "space_group": "P4/mmm", "property": "refractive index and optical absorption", "method": {"name": "r²SCAN+rVV10 by independent particles, moved to HSE06's gap, without excitons, local fields, phonons or spin–orbit coupling", "program": "dft", "known_error": "In our tests on 54 crystals with direct gaps over 1.2 eV, it missed the refractive index measured below the gap by 3% on average, while Abbe numbers were about a quarter too high, and absorption near the edge was often only half the measured."}, "notes": ["The onsets share the error of HSE06's gap. In our tests on nine compounds of Pd, Pt or Ir without moments, none an oxide, fluoride or chloride, HSE06 missed the measured gap by 0.3 eV on average, either way.", "The remaining notes are on the crystal's structure and ground state.", "In our tests on compounds of Rh, Ir, Pd, Pt or Au with oxygen or a halogen, the gap in r²SCAN+rVV10 was typically 30 to 50% narrower than HSE06's, which may itself be too wide."], "caution": "Some of these results are doubtful; see the notes after them.", "values": {"refractive_index_at_long_wavelengths": 1.77, "electronic_permittivity": 3.13, "refractive_index_at_589_nm": 1.82, "refractive_index_at_589_nm_by_polarisation": {"across c": 1.91, "along c": 1.65}, "birefringence_at_long_wavelengths": 0.203, "birefringence_at_589_nm": 0.252, "abbe_number": 17, "onset_of_direct_absorption_at_1_per_μm_eV": 3.56, "onset_above_band_gap_eV": 0.74, "onset_of_direct_absorption_at_10_per_μm_eV": 3.99, "direct_absorption_at_589_nm_per_μm": 0, "efficiency_of_an_ideal_solar_cell_0.5_μm_thick_by_direct_absorption_percent": 1.2}, "structure": {"cell": {"a": 7.694, "c": 4.813}, "sites": [["Cs", "2e", 0, 0.5, 0.5], ["Pd", "1a", 0, 0, 0], ["Br", "4j", 0.2261, 0.2261, 0]], "relaxed_in": "r²SCAN+rVV10", "starting_structure": "a calculated one, made by putting other elements into a structure from the Materials Project or the Crystallography Open Database and relaxing it with the learned potential PET-OMat"}, "ground_state": {"method": "r²SCAN+rVV10", "program": "dft", "energy_above_hull_meV_per_atom": 21, "magnetic_order": "none"}, "notes_on_the_results": {"notes": ["Every transition is moved up by 1.18 eV, which makes the least direct gap 2.82 eV, as in HSE06. That is also its band gap.", "The transition across r²SCAN+rVV10's least direct gap, at M, is forbidden or nearly so: its Kane energy 2|p|²/m is under 0.01 eV. The first transition at that point whose mean Kane energy is 1 eV or more lies 2.25 eV higher.", "Direct absorption that is under 1 per μm, but can still matter in a thick piece, begins at the least direct gap of 2.82 eV.", "Some polarisation reaches 1 per μm at 3.53 eV, and at 5.78 eV all of them do, a spread of 2.26 eV. By axis, it is first reached at 3.53 eV across c and 5.78 eV along c. In between, the strongest absorption falls back to 1.2 per μm, at 4.73 eV.", "Up to 10 eV, the mean ε₂, smoothed by 0.1 eV, has peaks of 2.6 at 4.2 eV, 3.8 at 5.3 eV, 1.1 at 6.7 eV and 3.2 at 8.9 eV.", "Sunlight (AM1.5G) offers 3.0 mA/cm² above the band gap of 2.82 eV, of which a film 500 nm thick on a mirror, with no reflection at its front, absorbs 0.5. With only the radiative loss of a perfect absorber with that gap, a film's efficiency would be 1.2%.", "Spin–orbit coupling, which is left out, narrows the least direct gap by 0.14 eV, and may move the onsets by as much. The Abbe number would be lower, with the edge so near to blue light."]}, "run_times": {"this_property": ["HSE06 single point with band energies (7 atoms, 45 k-points, bands at 5 k-points): 15 s on 16 vCPUs (Intel Xeon).", "r²SCAN+rVV10 single point with independent-particle optics (7 atoms, 54 k-points, 85 bands, k·p interpolation between the k-points): 66 s on 4 vCPUs (Intel Xeon).", "r²SCAN+rVV10 single point with independent-particle optics (7 atoms, 54 k-points, 1 k-point for the optics, 21 empty bands): 19 s on 4 vCPUs (Intel Xeon).", "Together these used 9.7 vCPU-minutes."]}}